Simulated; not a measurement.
{"formula": "NiPtZnAl", "space_group": "P4mm", "property": "relaxed structure and formation energy", "method": {"name": "r²SCAN", "program": "our DFT code", "known_error": "On alloys and other crystals with few anions or none in our tests, it missed measured formation enthalpies by 0.05 eV per atom and volumes by 1.5% on average. Its competing phases and elements may have used any of our builds. Put on one zero, their energies agreed within 0.13 meV per atom in nine of ten, but about one magnetic run in fifty ended in another state."}, "notes": ["A learned potential took the relaxation's first steps, and DFT finished it. No distortion of lower symmetry was looked for, except any that an order of spins or orbitals brings, so the crystal may be unstable against one.", "The values with spin–orbit coupling rest on a further run, with no atom moved. All the others leave it out. In our tests on six compounds, our DFT code and VASP differed by 0.01 eV per atom on average in the coupling's effect on the formation energy.", "The hull is built from a list of measured and predicted phases of these elements, in the same method. Most of those were relaxed by a learned potential and then loosely by DFT, which in a few left the potential's cell as it was.", "In our tests the cohesive energies of 22 transition metals missed by 0.4 eV per atom on average, and a compound carries its elements' errors in proportion.", "The states at the Fermi level are averaged over about 0.1 eV.", "Our list of phases has no other structure of this formula, so none was compared."], "structure": {"cell": {"a": 2.858, "c": 6.347}, "sites": [["Ni", "1a", 0, 0, 0], ["Pt", "1a", 0, 0, 0.4813], ["Zn", "1b", 0.5, 0.5, 0.7653], ["Al", "1b", 0.5, 0.5, 0.221]], "relaxed_in": "r²SCAN", "before_relaxation": {"source": "a calculated one from the Alexandria database", "space_group": "P4mm", "cell": {"a": 3.041, "c": 5.807}, "sites": [["Ni", "1a", 0, 0, 0], ["Pt", "1a", 0, 0, 0.4853], ["Zn", "1b", 0.5, 0.5, 0.7677], ["Al", "1b", 0.5, 0.5, 0.2287]]}}, "values": {"formation_energy_eV_per_atom": -0.647, "energy_above_hull_meV_per_atom": 35, "cohesive_energy_eV_per_atom": 4.5, "band_gap_eV": 0.0, "states_at_fermi_level_per_eV_per_atom": 0.39, "unenhanced_sommerfeld_coefficient_mJ_per_K2_per_mol_of_atoms": 0.91, "density_g_per_cm3": 11.09, "volume_Å3_per_atom": 12.96, "magnetic_order": "none", "formation_energy_with_spin_orbit_eV_per_atom": -0.631, "band_gap_with_spin_orbit_eV": 0.0, "states_at_fermi_level_with_spin_orbit_per_eV_per_atom": 0.37, "dimensions_of_bonding": 3, "is_polar": true, "nearest_neighbours_Å": {"Ni–Al": 2.46, "Ni–Zn": 2.51, "Pt–Al": 2.61}, "neighbours": {"Ni": "4 Al at 2.46 Å, 4 Zn at 2.51 Å and 4 Ni at 2.86 Å", "Pt": "4 Al at 2.61 Å, 4 Zn at 2.71 Å and 4 Pt at 2.86 Å", "Zn": "4 Ni at 2.51 Å, 4 Pt at 2.71 Å, 4 Zn at 2.86 Å and 1 Al at 2.89 Å", "Al": "4 Ni at 2.46 Å, 4 Pt at 2.61 Å, 4 Al at 2.86 Å and 1 Zn at 2.89 Å"}, "shortest_distances_of_other_pairs_Å": {"Ni–Pt": 3.05}, "lowest_mixture_of_other_formulas": [{"formula": "PtAl", "space_group": "P2_13", "share_of_atoms": 0.5, "formation_energy_eV_per_atom": -1.11, "structure_is_from": "the Materials Project"}, {"formula": "NiZn", "space_group": "P4/mmm", "share_of_atoms": 0.5, "formation_energy_eV_per_atom": -0.254, "structure_is_from": "the Materials Project"}], "energy_above_that_mixture_meV_per_atom": 35}, "notes_on_the_results": {"notes": ["The formation energy is relative to ferromagnetic fcc Ni, fcc Pt, hcp Zn and fcc Al.", "No lower state came from starting with parallel or opposed spins."]}, "run_times": {"relaxation_and_ground_state": ["The learned potential PET-OMat, first guess at the structure, which DFT may not use (4 atoms): 7 s on 4 vCPUs (AMD EPYC).", "Our DFT code, r²SCAN single point, 9 runs: from 4 s (4 atoms, 576 k-points, light settings) to 33 s (8 atoms, 288 k-points, spin-polarised, light settings) on 4 vCPUs (Intel Xeon), summing to 2.2 min.", "Our DFT code, r²SCAN relaxation, 2 runs (4 atoms): 14 s (648 k-points, 4 steps) and 30 s (720 k-points, 12 steps) on 4 vCPUs (Intel Xeon).", "Our DFT code, r²SCAN relaxation (4 atoms, 4,046 k-points, 7 steps): 10 s on 16 vCPUs (AMD EPYC).", "Our DFT code, r²SCAN single point with band energies (4 atoms, 784 k-points, bands at 355 k-points): 20 s on 4 vCPUs (Intel Xeon).", "Our DFT code, r²SCAN single point with density of states (4 atoms, 2,744 k-points): 27 s on 4 vCPUs (Intel Xeon).", "Our DFT code, r²SCAN+SOC single point with density of states (4 atoms, 2,744 k-points): 36 s on 16 vCPUs (Intel Xeon).", "Together these used 28 vCPU-minutes."]}}